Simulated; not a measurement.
{"formula": "Na3Ga3GeO8", "space_group": "R-3m", "property": "band gap", "method": {"name": "HSE06, without phonons or spin–orbit coupling, but for the values that name the coupling", "program": "dft", "known_error": "In our tests on crystals other than halides to which it gave 4 to 6 eV, HSE06 missed 14 measured band gaps by 0.4 eV on average, nearly always too narrow, and 28 edges of absorption by as much, either way."}, "notes": ["Coordinates of k are in the reciprocal axes of the conventional cell."], "structure": {"cell": {"a": 5.874, "c": 16.252}, "sites": [["Na", "9d", 0.5, 0, 0.5], ["Ga", "9e", 0.5, 0, 0], ["Ge", "3a", 0, 0, 0], ["O", "6c", 0, 0, 0.2695], ["O", "18h", 0.1592, 0.8408, 0.0632]], "relaxed_in": "r²SCAN", "starting_structure": "a calculated one from the Alexandria database"}, "values": {"band_gap_eV": 5.19, "gap_type": "indirect", "valence_top_at": "zone-boundary point k = (0.5, 0, 0.5)", "conduction_bottom_at": "Γ", "least_direct_gap_eV": 5.29, "least_direct_gap_at": "Γ", "band_gap_with_spin_orbit_eV": 5.19}, "ground_state": {"method": "r²SCAN", "program": "dft", "energy_above_hull_meV_per_atom": 10, "band_gap_eV": 4.14, "magnetic_order": "none"}, "notes_on_the_results": {"notes": ["Spin–orbit coupling doesn't change the gap in r²SCAN on this structure, and so is taken not to change HSE06's."]}, "run_times": {"this_property": ["HSE06 single point with band energies (15 atoms, 50 k-points, bands at 3 k-points): 25 s on 16 vCPUs (Intel Xeon).", "r²SCAN+SOC single point with band energies (15 atoms, 4×4×4 k-mesh, with a search for the band edges over many further k-points): 9 s on 16 vCPUs (Intel Xeon).", "Together these used 9.1 vCPU-minutes.", "Of these, the runs added for a study of the band edges with spin–orbit coupling (methods run: r²SCAN+SOC) used 2.4 vCPU-minutes.", "A calculation may also rest on runs that weren't added for it."]}}